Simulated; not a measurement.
{"formula": "HfZrO4", "space_group": "I4_1md", "property": "Seebeck coefficient against doping and temperature", "of": {"carriers": "holes"}, "method": {"name": "Boltzmann equation at a constant relaxation time, on HSE06's bands with spin–orbit coupling, as our own script fitted them to its levels and r²SCAN's", "program": "The DFT code and BoltzTraP2 26.3.1", "known_error": "In our only tests with gaps over 1 eV in r²SCAN, on three oxides and TiCoSb, whose gaps reach 2.2 eV, it fell short of all 14 measured coefficients, typically by a third."}, "notes": ["BoltzTraP2 interpolated the bands from 236 k-points that symmetry leaves distinct, and misses further points near the edges by about 3 meV.", "Each mass is that of one parabolic band with as many holes and the same conductivity or Seebeck coefficient.", "The values without an axis are for grains of all orientations side by side.", "While one sign of carrier conducts, the coefficient depends on how the relaxation time changes with energy, and not on its length. The second set of values has scattering in proportion to the density of states, which in doped crystals missed measurements by more, nearly always falling short, and sometimes had the wrong sign.", "Doping only moves the Fermi level in the static crystal's bands, which is crude at 10²¹ per cm³. Phonon drag and polarons are left out, and whether the crystal can be so doped or so heated isn't calculated.", "The remaining notes are on the crystal's structure and ground state.", "The gap in r²SCAN is typically 20 to 30% too narrow, by our tests."], "caution": "Some of these results are doubtful; see the notes after them.", "values": {"net_doping_per_cm3": [1e+18, 1e+19, 1e+20, 1e+21], "seebeck_coefficient_microvolt_per_K": {"300 K": [576, 378, 190, 56], "600 K": [664, 467, 272, 106], "900 K": [722, 524, 328, 152]}, "seebeck_coefficient_with_scattering_by_density_of_states_microvolt_per_K": {"300 K": [527, 331, 150, 32], "600 K": [615, 417, 224, 65], "900 K": [664, 466, 270, 94]}, "seebeck_coefficient_by_axis_microvolt_per_K": {"a": {"300 K": [575, 377, 188, 55], "600 K": [664, 466, 271, 105], "900 K": [720, 522, 326, 151]}, "c": {"300 K": [578, 381, 192, 57], "600 K": [667, 469, 274, 109], "900 K": [724, 526, 330, 155]}}, "conductivity_over_relaxation_time_1e18_per_ohm_m_s": {"300 K": [0.015, 0.15, 1.5, 14], "600 K": [0.014, 0.14, 1.4, 13], "900 K": [0.014, 0.14, 1.4, 13]}, "conductivity_over_relaxation_time_by_axis_1e18_per_ohm_m_s": {"a": {"300 K": [0.015, 0.15, 1.5, 14], "600 K": [0.015, 0.15, 1.5, 14], "900 K": [0.014, 0.14, 1.4, 13]}, "c": {"300 K": [0.014, 0.14, 1.4, 13], "600 K": [0.013, 0.13, 1.3, 13], "900 K": [0.013, 0.13, 1.3, 12]}}, "fermi_level_below_the_valence_band_top_eV": {"300 K": [-0.11, -0.05, 0.02, 0.18], "600 K": [-0.27, -0.15, -0.02, 0.17], "900 K": [-0.46, -0.28, -0.09, 0.15]}, "conductivity_mass_in_electron_masses": {"300 K": [1.9, 1.9, 1.9, 2.0], "600 K": [2.0, 2.0, 2.0, 2.1], "900 K": [2.0, 2.1, 2.1, 2.2]}, "seebeck_mass_in_electron_masses": {"300 K": [1.9, 1.9, 1.9, 1.9], "600 K": [1.9, 1.9, 1.9, 1.9], "900 K": [2.0, 2.0, 2.0, 2.1]}, "highest_power_factor_over_relaxation_time_1e10_W_per_m_K2_s": {"300 K": 5.7, "600 K": 16, "900 K": 30}, "doping_at_that_power_factor_per_cm3": {"300 K": 2e+20, "600 K": 7e+20, "900 K": 1e+21}, "seebeck_coefficient_at_that_power_factor_microvolt_per_K": {"300 K": 139, "600 K": 131, "900 K": 152}, "gap_of_these_bands_eV": 5.44}, "structure": {"cell": {"a": 6.863, "c": 6.478}, "sites": [["Hf", "4a", 0, 0, 0], ["Zr", "4a", 0, 0, 0.5], ["O", "8b", 0, 0.1942, 0.7518], ["O", "8b", 0, 0.195, 0.2479]], "relaxed_in": "r²SCAN", "starting_structure": "a calculated one from the Alexandria database"}, "ground_state": {"method": "r²SCAN", "program": "dft", "energy_above_hull_meV_per_atom": 52, "magnetic_order": "none"}, "notes_on_the_results": {"notes": ["The bands are r²SCAN's, corrected by a fit to HSE06's own levels at 48 k-points. Near the edges the fit misses a point that is left out of it by about 9 meV, on average.", "The bands have a gap of 5.44 eV, against a gap of 4.35 eV in r²SCAN with spin–orbit coupling.", "Within 0.3 eV of their top, the valence bands have maxima at Γ (one valley).", "The highest power factor is sought among the dopings of 10¹⁷ to 10²¹ per cm³ that give the coefficient the carriers' own sign, and leave the Fermi level within 0.5 eV of the gap. At 900 K it is still rising at one of those limits.", "The remaining notes are on the crystal's structure and ground state.", "Another structure of this formula, one from the Materials Project in space group I4_1md too but with its atoms arranged differently, lies 14 meV per atom below the crystal."]}, "run_times": {"this_property": ["r²SCAN+SOC single point with band energies, 6 runs (12 atoms, 4×4×4 k-mesh): from 12 s (bands at 11 k-points) to 37 s (bands at 108 k-points) on 16 vCPUs (AMD EPYC), summing to 2.0 min.", "r²SCAN+SOC single point with band energies (12 atoms, 4×4×4 k-mesh, bands at 6 k-points): 21 s on 4 vCPUs (AMD EPYC).", "Gaussian-process model of a hybrid's correction to the bands, 4 runs: 2 to 3 s each on 4 vCPUs (Intel Xeon), summing to 10 s.", "HSE06+SOC single point with band energies, 3 runs (12 atoms, 3×3×3 k-mesh, light settings): from 84 s (bands at 12 k-points) to 2.3 min (bands at 18 k-points) on 16 vCPUs (AMD EPYC), summing to 5.4 min.", "BoltzTraP2, band interpolation and Boltzmann transport (12 atoms, 28 bands, 236 irreducible k-points): 10 s on 4 vCPUs (Intel Xeon).", "BoltzTraP2, band interpolation and search for valleys (12 atoms, 28 bands, 236 irreducible k-points): 3 s on 4 vCPUs (Intel Xeon).", "Together these used 2.0 vCPU-hours."]}}